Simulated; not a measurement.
{"formula": "Ti4C3N", "space_group": "Pm-3m", "property": "a calculation that gave no result", "of": {"calculation": "a search for hops corrected by DFT", "settings": {"ion": "N", "by": "interstitial", "directions": 1}}, "method": {"name": "a search for hops corrected by DFT, for the crystal as relaxed in r²SCAN", "program": "UPET 0.3.1, and the DFT code"}, "structure": {"cell": {"a": 4.301}, "sites": [["Ti", "1a", 0, 0, 0], ["Ti", "3c", 0, 0.5, 0.5], ["C", "3d", 0.5, 0, 0], ["N", "1b", 0.5, 0.5, 0.5]], "relaxed_in": "r²SCAN", "starting_structure": "an ordered model of a disordered alloy, made by putting other elements into a structure from the Materials Project or the Crystallography Open Database and relaxing it with the learned potential PET-OMat"}, "ground_state": {"method": "r²SCAN", "program": "dft", "energy_above_hull_meV_per_atom": 0, "magnetic_order": "none"}, "notes_on_the_results": {"notes": ["No barrier is given for interstitial N, since DFT didn't settle the saddle in 10 steps from the learned potential's structure. The search ran in the learned potential PET-MAD, in a supercell of 64 atoms that repeats every 8.6 Å, with the crystal's lattice held. The interstitial is neutral, since the crystal is a metal. As the potential relaxes it in this supercell, without DFT, the interstitial is at (0.13, 0.25, 0.25), with 2 C at 1.45 Å and 4 Ti at 1.93 to 2.18 Å. Energies are counted from the interstitial's lowest form, and the potential's values, in the same supercell, are in brackets. Those, and the lengths of the hops, come from structures that the potential relaxed and DFT didn't. The hops calculated in r²SCAN are one of 2.12 Å along ⟨100⟩, with its saddle at −0.03 eV (0.38); one of 3.03 Å along ⟨110⟩, at 0.34 eV (0.45); one of 2.43 Å along ⟨210⟩, at 0.40 eV (0.45). DFT's steps broke off before they had settled the saddle at 0.40 eV, so that energy is only the last step's, and is no result. The potential's own energies, on structures that it relaxed and DFT didn't, give 0.45 eV in this supercell. DFT has no energy for the saddle that limits the path, and each figure that it has comes from a run that broke down, so it is no result. The potential's own figures are also in doubt, since the top of a hop that may decide the barrier changes from 0.45 to 0.03 eV between supercells of 64 and 256 atoms. So large a fall of the potential's barrier probably isn't an effect of the cell's size. In 16 of 18 such falls that we tested, the saddle had slid off as it was relaxed again in the larger cell. Within one search, any second potential only recalculates the energies, with no atom moved, and its figures aren't given here."]}, "run_times": {"this_calculation": ["The learned potential PET-MAD, relaxations and nudged elastic bands for an interstitial's hops (65 atoms, at least 11 paths, minima and saddles relaxed again with 257 atoms): 25 min on 16 vCPUs (Intel Xeon).", "The learned potential PET-MAD, finite-difference Hessian to precondition DFT's steps, 4 runs (65 atoms): 58 to 63 s each on 4 vCPUs (AMD EPYC), summing to 4.0 min.", "r²SCAN single point, 19 runs (65 atoms, 5×5×5 k-mesh): 74 s to 7.3 min each on 16 vCPUs (AMD EPYC), summing to 52 min.", "Together these used 21 vCPU-hours."]}}